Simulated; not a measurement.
{"formula": "Th2CmO6", "space_group": "P-3m1", "property": "optical response and colour of a metal", "method": {"name": "r²SCAN", "program": "dft", "known_error": "In our tests on 21 metals, its reflectance near 633 nm missed the measured one by 4 percentage points in the median, but by 19 to 28 in copper, TiN and AuAl₂, and in an earlier test by 38 in VN."}, "notes": ["The spectrum is that of independent particles, without local fields or spin–orbit coupling. The free electrons' damping isn't calculated, but taken as 0.1 eV. The transitions between bands are smeared by 0.1 eV, and their lifetimes, which would smooth peaks and dips, are left out.", "A reflectance is a flat surface's at normal incidence, and the colour is that of its mirror reflection in daylight. They and ε are means over polarisations. The film is free-standing and has that mean ε, and the sunlight is AM1.5G. The sphere is far smaller than the wavelength, and a value for a range is a mean over photon energy.", "These are the figures of the magnetic order that is given, and can change much with that order. The plasma energy and colour can be far off if the moments are false. Correlation, which makes the electrons of a narrow f band heavier, is left out, so the real plasma energies are probably lower. r²SCAN misplaces the f levels of Cm, so the transitions from or to them are unreliable.", "The remaining notes are on the crystal's structure and ground state.", "Nearly all the compounds of Cm from which the hull is built are copies of like elements' compounds, so a missing competing phase is likelier than usual.", "A partly filled 5f shell has several states in r²SCAN, and a calculation can end in one that is up to 0.1 eV per atom above the lowest, with another gap and another ranking of the magnetic orders.", "The ground state's moments on curium are the spins alone, without the orbital moments that spin–orbit coupling brings. The real moments on curium, and their order, may be quite different, or they may vanish.", "r²SCAN can choose the wrong magnetic order in a metal."], "caution": "Some of these results are doubtful; see the notes after them.", "values": {"unscreened_plasma_energy_of_free_electrons_eV": null, "polarisation_of_plasmon_and_onset": "none, as they are those of the mean ε", "lowest_plasmon_eV": null, "interband_onset_eV": null, "reflectance_percent": {"450 nm": 15, "550 nm": 15, "633 nm": 14, "650 nm": 15}, "permittivity_at_633_nm": {"ε1": 4.2, "ε2": 1.5}, "interband_ε2": {"0.5 eV": 0.92, "0.75 eV": 0.37, "1 eV": 0.62, "1.25 eV": 0.96, "1.5 eV": 1.5, "2 eV": 1.2, "3 eV": 1.2, "5 eV": 1.1}, "colour_CIELAB": {"L*": 45, "a*": 1, "b*": 0, "C*": 1}, "sunlight_absorbed_by_an_opaque_piece_percent": 84, "daylight_through_a_10_nm_film_percent": 84, "width_of_hyperbolic_range_eV": 0.27, "absorption_of_a_small_sphere_in_water_um2_per_um3": {"400 to 700 nm": 4.8, "700 to 1350 nm": 2.6}, "mean_interband_ε2_from_800_to_2500_nm": 0.79}, "structure": {"cell": {"a": 3.922, "c": 9.597}, "sites": [["Th", "2d", "1/3", "2/3", 0.3296], ["Cm", "1a", 0, 0, 0], ["O", "2c", 0, 0, 0.2448], ["O", "2d", "1/3", "2/3", 0.0769], ["O", "2d", "1/3", "2/3", 0.5847]], "relaxed_in": "r²SCAN", "starting_structure": "a guess, made by putting other elements into another crystal's structure, with its cell estimated from like compounds, by learned potentials and a fit to DFT's volumes"}, "ground_state": {"method": "r²SCAN", "program": "dft", "energy_above_hull_meV_per_atom": 16, "magnetic_order": "ferromagnetic", "kind_of_order_is_decided_in_this_method": false}, "notes_on_the_results": {"notes": ["In this method it is a semimetal, whose few free carriers depend on how the Fermi level is smeared. Their plasma energy comes out about 1.2 eV (1.5 across c and 0.1 along c), which is too rough to count as a value, and the plasmon gets none either.", "Up to 8 eV, the mean ε₂ of the transitions between bands has local peaks of 1.8 at 1.7 eV, 1.5 at 3.7 eV, 1.3 at 4.6 eV and 5.3 at 6.8 eV. It is already over 1 at 0.3 eV, the lowest energy that is looked at, so no onset is given. But it falls under 1 higher up. Counting only energies below 5 eV, it stays there longest from 0.49 eV, and that stretch ends at 1.28 eV.", "At 633 nm, depending on the polarisation, it reflects 12% across c and 18% along c, a contrast of 5 points by the unrounded values.", "Between 0.5 and 5 eV, a small sphere of it in water absorbs with its most prominent peak at 0.54 eV, where its cross-section for each volume is 16 μm² per μm³ and ε is −3.0 + 2.4i for the polarisation that absorbs most. The sphere's plasmon needs ε₁ near −3.5 and a small ε₂.", "From 0.3 eV, the lowest energy that is looked at, to 0.57 eV the crystal is hyperbolic: ε₁ is negative for one polarisation and positive for another, and in both larger in size than ε₂. The loss matters least at 0.30 eV, where ε is −19 + 9.9i across c and 5.5 + 0.34i along c. Its upper end is set by the negative ε₁, and just beyond it ε is −1.9 + 1.9i across c.", "The remaining notes are on the crystal's structure and ground state.", "The magnetic order is undecided, since the lowest states are too close to rank with confidence.", "r²SCAN puts the filled 5f levels of curium too high and the empty ones too low, which can close a gap, and then makes its magnetic order unreliable. Such salts are usually insulators, so the real crystal may well have a gap."]}, "run_times": {"this_property": ["r²SCAN single point with independent-particle optics (9 atoms, 1,152 k-points, 76 empty bands, k·p interpolation between the k-points, spin-polarised): 2.0 h on 16 vCPUs (Intel Xeon)."]}}